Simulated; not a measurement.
{"formula": "SrGa2Ge2", "space_group": "Pnma", "property": "Bader charges", "method": {"name": "r²SCAN, with Bader's analysis of the density", "program": "our DFT code", "known_error": "In our tests on over 100 crystals, our DFT code's and VASP's mean charges of an element differed by 0.01 e in the median, and by about 0.3 e at most, in perchlorates, where our DFT code's match a calculation with all the electrons."}, "notes": ["A Bader charge is not an oxidation state: in a salt it's usually smaller, and in an alloy it also counts how the atoms share the space.", "Our own script averages the atoms' charges, and gives any maximum of the density on a bond between two like atoms of a non-metal or metalloid to those atoms.", "Electrons between the atoms, as in an electride, count as an atom's unless the density has a maximum there."], "values": {"mean_charges_e": {"Sr": 1.44, "Ga": 0.12, "Ge": -0.84}, "mean_basin_volumes_Å3": {"Sr": 20.7, "Ga": 19.7, "Ge": 27.2}}, "structure": {"cell": {"a": 10.046, "b": 4.248, "c": 10.746}, "sites": [["Sr", "4c", 0.2494, 0.25, 0.1716], ["Ga", "4c", 0.0427, 0.25, 0.8715], ["Ga", "4c", 0.1121, 0.25, 0.4494], ["Ge", "4c", 0.3617, 0.25, 0.4582], ["Ge", "4c", 0.4734, 0.25, 0.8493]], "relaxed_in": "r²SCAN", "starting_structure": "a calculated one from the Alexandria database"}, "ground_state": {"method": "r²SCAN", "program": "our DFT code", "energy_above_hull_meV_per_atom": 20, "magnetic_order": "none"}, "run_times": {"this_property": ["Our DFT code, r²SCAN single point with Bader charges (20 atoms, 216 k-points): 16 s on 16 vCPUs (AMD EPYC)."]}}